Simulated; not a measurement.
{"formula": "IrSnBi", "space_group": "F-43m", "property": "plasma frequency and Fermi velocity", "method": {"name": "r²SCAN", "program": "The DFT code and BoltzTraP2 26.3.1", "known_error": "In our tests on 28 metals, its plasma frequencies missed the measured ones by 13% in the median and were mostly too high, most of all in the magnets Fe and FeSn, at 1.7 and 2.6 times the measured."}, "notes": ["BoltzTraP2 interpolated the bands from 104 irreducible k-points. The sums over the Fermi surface are at 300 K, without spin–orbit coupling. The plasma frequency is Drude's, unscreened. All electrons are taken to have one mean free path λ, which isn't calculated. Correlations that make electrons heavier are left out."], "values": {"plasma_frequency_eV": 5.31, "rms_fermi_velocity_1e5_m_per_s": 6.47, "resistivity_times_mean_free_path_1e-16_ohm_m2": 12.5}, "structure": {"cell": {"a": 6.539}, "sites": [["Ir", "4a", 0, 0, 0], ["Sn", "4c", 0.25, 0.25, 0.25], ["Bi", "4d", 0.75, 0.75, 0.75]], "relaxed_in": "r²SCAN", "starting_structure": "a calculated one from the Alexandria database"}, "ground_state": {"method": "r²SCAN", "program": "dft", "energy_above_hull_meV_per_atom": 131, "magnetic_order": "none"}, "notes_on_the_results": {"notes": ["On their own k-mesh, these sums have 0.60 states per eV and atom at the Fermi level.", "The remaining notes are on the crystal's structure and ground state.", "Spin–orbit coupling takes the ground state's density of states at the Fermi level from 0.58 to 0.44 per eV per atom."]}, "run_times": {"this_property": ["r²SCAN single point with band energies, 3 runs (3 atoms, 9×9×9 k-mesh): from 10 s (bands at 45 k-points) to 40 s (bands at 320 k-points) on 4 vCPUs (Intel Xeon), summing to 71 s.", "BoltzTraP2, band interpolation and Boltzmann transport, 2 runs (3 atoms, 3 bands): 9 s (45 irreducible k-points) and 9 s (104 irreducible k-points) on 4 vCPUs (AMD EPYC).", "Together these used 5.9 vCPU-minutes."]}}